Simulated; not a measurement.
{"formula": "V3Cr2Ru3", "space_group": "Immm", "property": "relaxed structure and formation energy", "method": {"name": "r²SCAN", "program": "dft", "known_error": "On magnetic metals in our tests, it missed measured formation enthalpies by 0.08 eV per atom and volumes by 2% on average. Its competing phases and elements may have used any of our builds. Put on one zero, their energies agreed within 0.13 meV per atom in nine of ten, but about one magnetic run in fifty ended in another state."}, "notes": ["A learned potential took the relaxation's first steps, and DFT finished it. No distortion of lower symmetry was looked for, except any that an order of spins or orbitals brings, so the crystal may be unstable against one.", "The hull is built from a list of measured and predicted phases of these elements, in the same method. Most of those were relaxed by a learned potential and then loosely by DFT, which in a few left the potential's cell as it was.", "In our tests the cohesive energies of 22 transition metals missed by 0.4 eV per atom on average, and a compound carries its elements' errors in proportion.", "The states at the Fermi level are averaged over about 0.1 eV.", "A label such as V1 counts that element's sites, in the structure's order.", "The formation energy is relative to bcc V, antiferromagnetic bcc Cr and hcp Ru.", "Our list of phases has no other structure of this formula, so none was compared.", "r²SCAN puts the magnetic metals Cr, Fe and Co too low in energy beside many of their compounds, so one that has been made can seem unstable, most of all where that element is among its competing phases. In our tests, the formation energies of CoSb, Co₂P, Zr₂Co, HfCo₂, FeGe, FeSi and Cr₃Si lay about 0.1 to 0.2 eV per atom above measured ones, but those of Pt's alloys with Cr or Fe (CrPt₃, FePt, FePt₃ and Fe₃Pt) lay about as far below.", "A non-collinear magnetic order, of which none was calculated, may be lower.", "r²SCAN can give a metal moments that are too large, or that the real one lacks, and can choose the wrong order."], "structure": {"cell": {"a": 2.971, "b": 4.214, "c": 16.983}, "sites": [["V", "2a", 0, 0, 0], ["V", "4j", 0.5, 0, 0.372], ["Cr", "4i", 0, 0, 0.2531], ["Ru", "2c", 0.5, 0.5, 0], ["Ru", "4j", 0.5, 0, 0.1212]], "relaxed_in": "r²SCAN", "before_relaxation": {"source": "a calculated one from the Alexandria database", "space_group": "Immm", "cell": {"a": 2.963, "b": 4.232, "c": 16.799}, "sites": [["V", "2a", 0, 0, 0], ["V", "4j", 0.5, 0, 0.3666], ["Cr", "4i", 0, 0, 0.2551], ["Ru", "2c", 0.5, 0.5, 0], ["Ru", "4j", 0.5, 0, 0.1243]]}}, "values": {"formation_energy_eV_per_atom": -0.193, "energy_above_hull_meV_per_atom": 53, "cohesive_energy_eV_per_atom": 5.18, "band_gap_eV": 0.0, "states_at_fermi_level_per_eV_per_atom": 0.76, "unenhanced_sommerfeld_coefficient_mJ_per_K2_per_mol_of_atoms": 1.8, "density_g_per_cm3": 8.75, "volume_Å3_per_atom": 13.29, "magnetic_order": "antiferromagnetic", "kind_of_order_is_decided_in_this_method": true, "net_moment_μB_per_formula_unit": 0.0, "dimensions_of_bonding": 3, "is_polar": false, "nearest_neighbours_Å": {"V–Cr": 2.51, "V–Ru": 2.54}, "neighbours": {"V1": "8 Ru (4 at 2.54 and 4 at 2.58 Å) and 6 V (2 at 2.97 and 4 at 3.03 Å)", "V2": "4 Cr (2 at 2.51 and 2 at 2.99 Å), 6 Ru (4 at 2.58 and 2 at 2.63 Å) and 4 V (2 at 2.97 and 2 at 3.03 Å)", "Cr": "4 V (2 at 2.51 and 2 at 2.99 Å), 6 Cr (4 at 2.58 and 2 at 2.97 Å) and 4 Ru (2 at 2.69 and 2 at 3.00 Å)", "Ru1": "8 V (4 at 2.58 and 4 at 2.63 Å) and 6 Ru (4 at 2.95 and 2 at 2.97 Å)", "Ru2": "6 V (2 at 2.54 and 4 at 2.58 Å), 4 Cr (2 at 2.69 and 2 at 3.00 Å) and 4 Ru (2 at 2.95 and 2 at 2.97 Å)"}, "lowest_mixture_of_other_formulas": [{"formula": "V5Ru3", "space_group": "Cmmm", "share_of_atoms": 0.375, "formation_energy_eV_per_atom": -0.367, "structure_is_from": "Alexandria"}, {"formula": "V3Ru5", "space_group": "Pbam", "share_of_atoms": 0.375, "formation_energy_eV_per_atom": -0.29, "structure_is_by_analogy": true}, {"formula": "Cr", "share_of_atoms": 0.25}], "energy_above_that_mixture_meV_per_atom": 53}, "run_times": {"relaxation_and_ground_state": ["The learned potential PET-OMat, first guess at the structure, which DFT may not use (8 atoms): 9 s on 4 vCPUs (AMD EPYC).", "r²SCAN single point, 13 runs (8 atoms): from 10 s (336 k-points, light settings) to 29 s (336 k-points, spin-polarised, light settings) on 4 vCPUs (AMD EPYC), summing to 3.9 min.", "r²SCAN single point, 16 runs (spin-polarised): from 10 s (16 atoms, 168 k-points, light settings) to 74 s (16 atoms, 240 k-points, light settings) on 16 vCPUs, summing to 8.3 min.", "r²SCAN relaxation, 6 runs: from 8 s (8 atoms, 400 k-points, 6 steps) to 46 s (8 atoms, 400 k-points, spin-polarised, 7 steps) on 16 vCPUs, summing to 2.6 min.", "r²SCAN single point, 5 runs (8 atoms, spin-polarised, light settings): from 53 s to 3.5 min (both of those: 336 k-points) on 4 vCPUs (AMD EPYC), summing to 8.4 min.", "r²SCAN single point (16 atoms, 168 k-points, spin-polarised, light settings): 50 s on 16 vCPUs (AMD EPYC).", "r²SCAN single point with band energies (16 atoms, 432 k-points, bands at 222 k-points, spin-polarised): 51 s on 16 vCPUs (AMD EPYC).", "Together these used 4.2 vCPU-hours."]}}